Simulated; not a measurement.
{"formula": "Zn3(PO4)2·H2O", "space_group": "P2_1/c", "property": "orbital make-up of the electronic states", "method": {"name": "r²SCAN, with Löwdin's projections of the states", "program": "our DFT code", "known_error": "In our tests on 61 crystals, our DFT code and VASP agreed within 0.05 eV on a centre and 1 point on a share nine times in ten, but another choice of orbitals often changes a share by 10 to 60% of itself, and typically moves a centre by 0.1 eV, or by 0.3 for an early metal's d and 0.7 for a metal's p."}, "notes": ["Our DFT code projects the states on free atoms' orbitals, made orthogonal by Löwdin's method, and our own script averages over energy, so counts and shares are approximate.", "A shell's centre is the mean energy of the middle 80% of its filled states, over all its element's atoms, and its marks are the means around their 10% and 90% points. Its count includes its share of the bonds, so a formally empty shell has one too.", "What a shell has below the lowest energy that is counted, as in the 2s bands of N, O and F, is left out, so its count can be short.", "In our tests against measurement (in arXiv:1505.05245 and arXiv:2007.11150), r²SCAN put the d states of Zn and Cd 1.6 to 3.2 eV too high.", "Energies are from the valence-band top, and states are counted down to −12 eV, or −17 for Zn 3d. A shell may have gaps between its marks, so its centre is a mean and needn't be a level. Weight in a distant band can pull a mark far out, and the centre too.", "The shares of the highest filled and the lowest empty state are means over any states that are degenerate with them. Those within 0.3 eV can differ, since a flatter band nearby can outweigh that state.", "The remaining notes are on the crystal's structure and ground state.", "The gap in r²SCAN is typically 20 to 30% too narrow, by our tests."], "caution": "Some of these results are doubtful; see the notes after them.", "structure": {"cell": {"a": 8.703, "b": 4.872, "c": 16.692, "beta": 94.96}, "sites": [["Zn", "4e", 0.0652, 0.2028, 0.3464], ["Zn", "4e", 0.1711, 0.2016, 0.5558], ["Zn", "4e", 0.4195, 0.0083, 0.8194], ["H", "4e", 0.4181, 0.715, 0.0662], ["H", "4e", 0.4311, 0.0468, 0.4071], ["P", "4e", 0.1834, 0.7072, 0.4444], ["P", "4e", 0.2632, 0.0075, 0.2172], ["O", "4e", 0.0365, 0.6475, 0.9031], ["O", "4e", 0.1157, 0.66, 0.7096], ["O", "4e", 0.1378, 0.1011, 0.9515], ["O", "4e", 0.2192, 0.6747, 0.0289], ["O", "4e", 0.242, 0.2322, 0.2826], ["O", "4e", 0.3046, 0.1545, 0.1403], ["O", "4e", 0.316, 0.7445, 0.3929], ["O", "4e", 0.4062, 0.6713, 0.7418], ["O", "4e", 0.4718, 0.232, 0.4174]], "relaxed_in": "r²SCAN", "starting_structure": "a calculated one from the Materials Project"}, "values": {"filled_shells": {"Zn 3d": {"electrons_per_atom": 9.9, "centre_eV": -4.14, "lower_mark_eV": -5.7, "upper_mark_eV": -2.2}, "H 1s": {"electrons_per_atom": 0.4, "centre_eV": -6.92, "lower_mark_eV": -7.6, "upper_mark_eV": -4.0}, "P 3p": {"electrons_per_atom": 1.0, "centre_eV": -5.35, "lower_mark_eV": -6.8, "upper_mark_eV": -2.5}, "O 2p": {"electrons_per_atom": 5.2, "centre_eV": -3.26, "lower_mark_eV": -7.0, "upper_mark_eV": -0.7}}, "shares_within_0.3_eV_of_the_valence_band_top_percent": {"O 2p": 79, "Zn 3d": 18, "the rest": 2}, "shares_within_0.3_eV_of_the_conduction_band_bottom_percent": {"O 2p": 4, "H 1s": 4, "the rest": 92}, "shares_of_the_highest_filled_state_percent": {"O 2p": 76, "Zn 3d": 21, "P 3p": 1, "the rest": 2}, "shares_of_the_lowest_empty_state_percent": {"H 1s": 4, "O 2p": 2, "the rest": 94}}, "ground_state": {"method": "r²SCAN", "program": "our DFT code", "energy_above_hull_meV_per_atom": 0, "magnetic_order": "none"}, "notes_on_the_results": {"notes": ["The rest of the states lies in shells that aren't named, such as most elements' outer s, or in no orbital, as between the atoms. At the conduction-band bottom it is so large that the named shells are a poor description. Most metals' empty p shells aren't projected on, so their neighbours' counts and shares take in part of that weight."]}, "run_times": {"this_property": ["Our DFT code, r²SCAN single point with density of states (64 atoms, 45 k-points, 336-point k-mesh for the density of states): 3.3 min on 16 vCPUs (AMD EPYC)."]}}